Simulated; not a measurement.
{"formula": "LaYAl2", "space_group": "Imm2", "property": "optical response and colour of a metal", "method": {"name": "r²SCAN", "program": "dft", "known_error": "In our tests on 21 metals, its reflectance near 633 nm missed the measured one by 4 percentage points in the median, but by 19 to 28 in copper, TiN and AuAl₂, and in an earlier test by 38 in VN."}, "notes": ["The spectrum is that of independent particles, without local fields or spin–orbit coupling. The free electrons' damping isn't calculated, but taken as 0.1 eV. The transitions between bands are smeared by 0.1 eV, and their lifetimes, which would smooth peaks and dips, are left out.", "A reflectance is a flat surface's at normal incidence, and the colour is that of its mirror reflection in daylight. They and ε are means over polarisations. The film is free-standing and has that mean ε, and the sunlight is AM1.5G. The sphere is far smaller than the wavelength, and a value for a range is a mean over photon energy.", "r²SCAN misplaces the f levels of La, so the transitions from or to them are unreliable.", "The lowest plasmon is taken as the first energy at which ε₁ rises through zero with an ε₂ under 2, or under 5 if that zero is sharp. The strongest peak of energy loss can lie far higher. Over 8 eV ε₁ often grazes zero, so the plasmon can be many eV wide, and another zero could have counted. Its energy hasn't been tested against measurement."], "caution": "The crystal's structure or ground state is in some doubt; see the notes after the results.", "structure": {"cell": {"a": 3.999, "b": 4.886, "c": 10.517}, "sites": [["La", "2a", 0, 0, 0], ["Y", "2b", 0, 0.5, 0.2284], ["Al", "2a", 0, 0, 0.4386], ["Al", "2b", 0, 0.5, 0.7736]], "relaxed_in": "r²SCAN", "starting_structure": "a calculated one from the Alexandria database"}, "values": {"unscreened_plasma_energy_of_free_electrons_eV": 3.41, "least_unscreened_plasma_energy_over_polarisations_eV": 3.22, "polarisation_of_plasmon_and_onset": "along c", "lowest_plasmon_eV": 12.73, "interband_onset_eV": null, "reflectance_percent": {"450 nm": 59, "550 nm": 59, "633 nm": 60, "650 nm": 60}, "permittivity_at_633_nm": {"ε1": -2.3, "ε2": 25}, "interband_ε2": {"0.5 eV": 36, "0.75 eV": 41, "1 eV": 36, "1.25 eV": 33, "1.5 eV": 28, "2 eV": 24, "3 eV": 13, "5 eV": 7.6}, "plasmonic_quality_−ε1/ε2_at_633_nm": 0.09, "colour_CIELAB": {"L*": 81, "a*": 1, "b*": -1, "C*": 1}, "sunlight_absorbed_by_an_opaque_piece_percent": 41, "daylight_through_a_10_nm_film_percent": 20, "width_of_hyperbolic_range_eV": 0.0, "absorption_of_a_small_sphere_in_water_um2_per_um3": {"400 to 700 nm": 14, "700 to 1350 nm": 4.3}, "mean_interband_ε2_from_800_to_2500_nm": 35}, "ground_state": {"method": "r²SCAN", "program": "dft", "energy_above_hull_meV_per_atom": 83, "magnetic_order": "none"}, "notes_on_the_results": {"notes": ["The free electrons' plasma energy is 3.41 eV (3.3 along a, 3.2 along b and 3.7 along c). The plasmon is given for light polarised along c, where the crystal conducts best. That polarisation's ε₁ first rises through zero at 0.54 eV, but with an ε₂ of 55 that is too damped to count as a plasmon. The lowest zero that is sharp, or has little loss, is the plasmon at 12.73 eV.", "Up to 8 eV, the mean ε₂ of the transitions between bands has a local peak of 41 at 0.8 eV. For light polarised along c, the ε₂ of the transitions between bands is already over 1 at 0.3 eV, the lowest energy that is looked at, so no onset is given. A clear window, in which it stays under 1 just above the plasmon, is looked for only where the plasmon lies under 5 eV.", "At 633 nm, by axis, ε is −4.2 + 26i along a, 7.7 + 24i along b and −10 + 24i along c. Depending on the polarisation, it reflects 61% along a, 52% along b and 66% along c, a contrast of 13 points by the unrounded values.", "The absorption of a small sphere of it in water has no strong, clear peak between 0.5 and 5 eV, but rises to 75 μm² per μm³ by 5 eV. The sphere's plasmon needs ε₁ near −3.5 and a small ε₂.", "From 0.92 eV to 2.51 eV, ε₁ is negative for one polarisation and positive for another, and that is the widest of several such stretches. But to count as hyperbolic it has to be larger in size than ε₂ in both, and no such range is 0.05 eV wide. Within that stretch it comes nearest at 1.86 eV, where ε is −1.4 + 27i along a, 8.6 + 23i along b and −11 + 29i along c.", "The remaining notes are on the crystal's structure and ground state.", "Another structure of this formula, one built by analogy in space group Fm-3m, lies 14 meV per atom below the crystal."]}, "run_times": {"this_property": ["r²SCAN single point with independent-particle optics (4 atoms, 576 k-points, 61 bands, k·p interpolation between the k-points): 54 s on 4 vCPUs (Intel Xeon)."]}}